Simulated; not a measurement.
{"material": "amorphous Zn₅₅Sn₂₁Ga₁₃Al₁₁ oxide", "family": "amorphous oxide semiconductors", "design": {"base": "Zn", "second": "Ga", "second_percent": 13, "third": "Sn", "third_percent": 21, "fourth": "Al", "fourth_percent": 11}, "nominal_atomic_percent": {"Al": 4.72, "Ga": 5.58, "O": 57.08, "Sn": 9.01, "Zn": 23.61}, "method": "One cell of this glass, which learned potentials quenched from the melt and DFT then relaxed. One cell's values scatter about the glass's. Springs kept the hot anions from pairing. So fast a quench leaves more disorder than a real glass has, and the composition may really crystallise or unmix. VASP then calculated the cells in r²SCAN+rVV10 at one k-point, without spin. A cell counts as relaxed if no force is over 0.15 eV/Å. A learned potential proposes how the ions follow a strain or a field, and directions in which it slides are pinned. That can leave one cell's modulus a fifth too high. The moduli are Voigt's averages, an upper bound. Neighbours are counted within 1.32 times the cation's usual distance to its three nearest anions, and their means are over the cations. The mean bond length averages each kind of bond's median. The formation energy is from the elements' crystals and molecules, whose runs had their own cutoff and k-meshes, with no correction. The electrons' responses are plain r²SCAN's. The spectrum is of independent electrons on a finer mesh, with the empty bands raised by HSE06's shift. Tauc's line is fitted where α is 30,000 to 200,000 per cm, and no gap is given where it ends well below the cells' lowest transitions. The index is at 633 nm, from ε∞ in a finite field, with that spectrum's dispersion.", "check_against_measurements": {"summary": "Against measurements on dense films and bulk glasses of oxides and oxynitrides, this method's mean error, and its root-mean-square error in a change, were: density 1% low and 5% (45 cases); Young's modulus 18% low and 21% (29 cases); index 1% high and 3% (34 cases); dielectric constant κ 3% low and 37% (76 cases); Tauc gap 13% low and 23% (31 cases, and 1 with no value). Over amorphous materials of all sorts, they were 1% high and 2% for 50 bond lengths, and 1% high and 13% for 53 coordination numbers. No formation energy or thermal conductivity was compared.", "properties": {"density": {"bar": "met", "least_change_taken_as_resolved": "12%"}, "Young's modulus": {"bar": "missed, with an error in a change of 21% (23% among films), against a bar of 11% and 64% for predicting no change", "least_change_taken_as_resolved": "26%"}, "refractive index": {"bar": "missed, with an error in a change of 4.1% among films, against a bar of 3.5% and 19% for predicting no change", "least_change_taken_as_resolved": "7%"}, "dielectric constant κ": {"bar": "missed, with an error in a change of 37% (45% among films), against a bar of 15% and 90% for predicting no change", "least_change_taken_as_resolved": "57%"}, "mean bond length": {"bar": "missed, with an error in a change of 2.7% among films, against a bar of 2% and 22% for predicting no change", "least_change_taken_as_resolved": "4%"}, "mean coordination number": {"bar": "missed, with an error in a change of 13% (15% among films), against a bar of 10% and 69% for predicting no change", "least_change_taken_as_resolved": "17%"}}}, "atoms_in_the_cell": {"Al": 4, "Ga": 6, "O": 56, "Sn": 9, "Zn": 23}, "density_g_per_cm3": 5.736, "youngs_modulus_gpa": 118.462, "mean_coordination": 4.69, "mean_bond_length_angstrom": 1.988, "formation_energy_ev_per_atom": -1.848, "bulk_modulus_gpa": 101.652, "shear_modulus_gpa": 45.361, "failures": [], "structure_from_the_learned_potential": {"cubic_cell_side_angstrom": 10.53, "positions_angstrom": {"Al": [[10.042, 4.408, 7.261], [8.834, 9.235, 4.649], [8.12, 6.927, 6.645], [10.116, 1.221, 3.629]], "Ga": [[9.467, 4.175, 1.967], [5.015, 3.663, 4.775], [6.849, 9.675, 2.054], [2.013, 8.654, 9.963], [6.901, 0.249, 9.854], [1.659, 0.282, 1.083]], "O": [[6.827, 3.289, 4.177], [8.861, 0.467, 4.611], [5.38, 5.799, 10.33], [3.643, 6.594, 1.555], [3.175, 4.378, 5.093], [9.513, 7.554, 8.245], [1.458, 6.886, 3.407], [9.312, 5.347, 3.36], [4.255, 1.959, 4.424], [6.756, 5.862, 2.495], [3.22, 3.774, 10.439], [6.911, 6.709, 7.95], [1.935, 6.796, 6.184], [4.599, 9.38, 6.781], [5.514, 8.42, 2.619], [0.149, 4.591, 0.634], [4.604, 4.337, 2.984], [1.752, 4.077, 2.809], [7.18, 7.815, 0.53], [0.869, 5.193, 8.264], [7.092, 6.075, 5.355], [9.331, 2.545, 2.837], [5.594, 2.521, 1.111], [0.513, 1.758, 0.447], [7.844, 8.539, 5.914], [8.35, 8.729, 2.997], [6.389, 0.695, 2.997], [9.789, 7.245, 0.849], [10.311, 0.543, 7.535], [9.537, 5.824, 6.116], [6.173, 3.531, 9.084], [3.029, 9.534, 4.545], [1.945, 9.099, 8.125], [2.886, 0.615, 10.07], [4.135, 6.978, 4.399], [7.867, 3.82, 1.013], [9.016, 4.783, 8.754], [0.259, 10.444, 2.599], [10.444, 8.767, 5.266], [5.448, 3.932, 6.576], [0.408, 9.705, 10.384], [8.836, 3.317, 6.384], [6.787, 1.004, 6.456], [1.004, 1.376, 4.682], [2.347, 9.036, 1.435], [5.653, 9.993, 0.58], [3.063, 1.174, 7.096], [8.276, 1.55, 9.182], [3.929, 8.397, 9.624], [2.692, 1.615, 2.06], [0.973, 3.536, 6.531], [8.127, 0.161, 0.941], [7.422, 9.583, 8.599], [3.734, 5.592, 8.166], [5.302, 0.946, 8.895], [1.599, 6.855, 10.259]], "Sn": [[2.347, 4.997, 6.87], [1.695, 3.225, 0.994], [5.881, 4.51, 1.363], [3.047, 5.619, 3.346], [8.24, 4.529, 4.854], [5.679, 5.208, 8.216], [5.164, 7.881, 0.603], [3.656, 10.258, 8.417], [10.306, 6.123, 9.657]], "Zn": [[1.218, 9.836, 4.252], [0.382, 6.831, 5.02], [2.353, 2.608, 4.022], [3.236, 5.725, 10.151], [4.629, 1.471, 2.498], [3.368, 8.044, 5.923], [8.262, 6.918, 2.027], [4.28, 2.071, 10.208], [1.21, 1.585, 6.686], [8.601, 1.404, 7.126], [1.105, 7.336, 1.631], [7.605, 1.907, 1.799], [5.796, 2.271, 7.543], [3.563, 8.546, 2.966], [7.861, 7.904, 9.309], [3.929, 0.415, 5.529], [8.051, 3.394, 9.613], [5.988, 6.886, 3.943], [6.529, 9.601, 6.927], [7.09, 1.386, 4.625], [9.617, 9.398, 1.3], [10.113, 0.792, 9.522], [0.101, 9.07, 7.435]]}}, "structure_relaxed_by_dft": {"cubic_cell_side_angstrom": 10.496, "positions_angstrom": {"Al": [[9.999, 4.371, 7.229], [8.812, 9.208, 4.64], [8.134, 6.914, 6.664], [10.084, 1.23, 3.623]], "Ga": [[9.46, 4.189, 1.963], [5.0, 3.653, 4.743], [6.83, 9.631, 2.05], [2.004, 8.63, 9.906], [6.878, 0.258, 9.83], [1.641, 0.278, 1.077]], "O": [[6.808, 3.282, 4.133], [8.834, 0.469, 4.602], [5.382, 5.795, 10.294], [3.632, 6.575, 1.545], [3.154, 4.356, 5.072], [9.473, 7.515, 8.185], [1.456, 6.874, 3.383], [9.311, 5.367, 3.366], [4.249, 1.946, 4.404], [6.74, 5.823, 2.534], [3.217, 3.768, 10.392], [6.89, 6.712, 7.942], [1.892, 6.764, 6.179], [4.587, 9.338, 6.761], [5.491, 8.387, 2.641], [0.163, 4.583, 0.612], [4.573, 4.317, 2.955], [1.725, 4.07, 2.797], [7.149, 7.812, 0.571], [0.869, 5.117, 8.259], [7.076, 6.056, 5.377], [9.306, 2.563, 2.844], [5.597, 2.509, 1.113], [0.495, 1.763, 0.435], [7.829, 8.508, 5.898], [8.342, 8.695, 2.99], [6.368, 0.683, 2.995], [9.743, 7.215, 0.833], [10.277, 0.536, 7.502], [9.512, 5.786, 6.099], [6.123, 3.522, 9.063], [3.02, 9.503, 4.546], [1.947, 9.075, 8.06], [2.869, 0.618, 10.036], [4.116, 6.939, 4.417], [7.856, 3.846, 1.007], [8.964, 4.775, 8.707], [0.253, 10.419, 2.581], [10.416, 8.73, 5.249], [5.45, 3.929, 6.54], [0.397, 9.668, 10.333], [8.788, 3.293, 6.357], [6.744, 0.985, 6.437], [1.008, 1.36, 4.667], [2.344, 9.002, 1.426], [5.608, 9.964, 0.589], [3.082, 1.2, 7.081], [8.238, 1.551, 9.136], [3.919, 8.368, 9.576], [2.681, 1.611, 2.051], [0.95, 3.515, 6.477], [8.1, 0.173, 0.936], [7.413, 9.544, 8.587], [3.727, 5.582, 8.122], [5.289, 0.937, 8.873], [1.592, 6.834, 10.201]], "Sn": [[2.33, 4.967, 6.846], [1.697, 3.213, 0.984], [5.864, 4.505, 1.356], [3.033, 5.603, 3.336], [8.21, 4.519, 4.829], [5.672, 5.201, 8.17], [5.129, 7.859, 0.613], [3.651, 10.23, 8.388], [10.27, 6.094, 9.613]], "Zn": [[1.218, 9.8, 4.224], [0.36, 6.786, 4.975], [2.345, 2.604, 4.022], [3.234, 5.719, 10.098], [4.614, 1.444, 2.483], [3.332, 8.01, 5.939], [8.242, 6.879, 2.05], [4.281, 2.074, 10.172], [1.221, 1.571, 6.67], [8.567, 1.39, 7.084], [1.101, 7.32, 1.608], [7.577, 1.918, 1.805], [5.757, 2.263, 7.513], [3.547, 8.52, 2.979], [7.847, 7.873, 9.317], [3.947, 0.411, 5.512], [8.012, 3.384, 9.587], [5.977, 6.876, 3.974], [6.512, 9.546, 6.917], [7.052, 1.384, 4.618], [9.575, 9.362, 1.29], [10.064, 0.788, 9.482], [0.105, 9.035, 7.368]]}}, "run_times": ["melt and quench on the learned potential PET-MAD-S 1.6 (with VASP's single points, to correct its pressure), 6 runs (98 to 100 atoms): 2,677 to 8,031 s each on 16 vCPUs (AMD EPYC, Intel Xeon).", "r²SCAN+rVV10 relaxation in VASP, 6 runs (98 to 100 atoms): 796 to 3,103 s each on 16 vCPUs (AMD EPYC, Intel Xeon).", "r²SCAN response to a field in VASP, 4 runs (98 to 100 atoms): 2,500 to 2,998 s each on 16 vCPUs (AMD EPYC).", "r²SCAN+rVV10 force constants in VASP, 4 runs (98 to 100 atoms): 1,495 to 2,408 s each on 16 vCPUs (AMD EPYC, Intel Xeon).", "r²SCAN+rVV10 elastic constants in VASP, 6 runs (98 to 100 atoms): 2,847 to 4,053 s each on 16 vCPUs (AMD EPYC, Intel Xeon).", "HSE06 levels in VASP, 4 runs (98 to 100 atoms): 179 to 353 s each on 16 vCPUs (AMD EPYC, Intel Xeon).", "r²SCAN optical spectrum in VASP, 4 runs (98 to 100 atoms): 1,991 to 2,829 s each on 16 vCPUs (AMD EPYC, Intel Xeon)."]}